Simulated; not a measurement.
{"formula": "HgVF6", "space_group": "R-3", "property": "effective masses", "method": {"name": "r²SCAN without spin–orbit coupling or phonons, as the bare bands' conductivity masses, averaged over each edge's carriers at 300 K", "program": "The DFT code and BoltzTraP2 26.3.1"}, "notes": ["A carrier's mass is the harmonic mean over directions.", "The distance to the next band is the least at one k-point, among the states within 0.1 eV of the edge.", "The masses are averaged over magnetic domains.", "The moments are held in their order, which a real crystal may have lost at 300 K. Another order, even of nearly the same energy, can halve or double a heavy mass.", "Values are capped at 50 mₑ. A heavier mass is only rough, and the interpolation's noise can make it far too light.", "The remaining notes are on the crystal's structure and ground state.", "r²SCAN can choose the wrong magnetic order, or give one to a crystal that really has none."], "caution": "Some of these results are doubtful; see the notes after them.", "values": {"electron_mass_mₑ": 4.9, "electron_masses_by_direction_mₑ": {"in the ab plane": 4.6, "along c": 5.4}, "electron_density_of_states_mass_mₑ": 3.7, "effective_density_of_conduction_states_at_300_K_per_cm3": 1.8e+20, "distance_to_the_next_conduction_band_of_its_spin_eV": 0.11, "hole_mass_mₑ": "over 50", "hole_masses_by_direction_mₑ": {"in the ab plane": "over 50", "along c": 46}, "hole_density_of_states_mass_mₑ": 28, "effective_density_of_valence_states_at_300_K_per_cm3": 3.7e+21, "distance_to_the_next_valence_band_of_its_spin_eV": 2.11}, "structure": {"cell": {"a": 5.153, "c": 14.596}, "sites": [["Hg", "3a", 0, 0, 0], ["V", "3b", 0, 0, 0.5], ["F", "18f", -0.0098, 0.2862, 0.5739]], "relaxed_in": "r²SCAN", "starting_structure": "a calculated one, made by putting other elements into a structure from the Materials Project or the Crystallography Open Database and relaxing it with the learned potential PET-OMat"}, "ground_state": {"method": "r²SCAN", "program": "dft", "energy_above_hull_meV_per_atom": 2, "magnetic_order": "antiferromagnetic", "kind_of_order_is_decided_in_this_method": false}, "notes_on_the_results": {"notes": ["Holes: 93 mₑ in the ab plane and 46.5 along c, with a harmonic mean of 70. Their density-of-states mass, with all bands and valleys, is 28.1 mₑ. At the edge's own wavevector, the next band of its spin lies 2.39 eV lower. Among the states within 0.1 eV of the edge, that vertical distance falls to about 2.11 eV.", "The gap of these bands, 0.82 eV, is well under HSE06's, 3.19, but HSE06 can overstate the gaps of such compounds, so either may be the nearer.", "The magnetic cell is twice as large as the crystal's primitive cell. That folds the bands, so the next band can be the same one, brought from another wavevector.", "The remaining notes are on the crystal's structure and ground state.", "The magnetic order is undecided, since the lowest states are too close to rank with confidence.", "A distortion to a lower symmetry strains the crystal by up to 3.0% and shifts atoms by up to 0.08 Å, which is averaged out in the structure that is given.", "Without a U, the gap in r²SCAN of a compound with moments on an open d shell can be several times too narrow."], "on_the_method": {"known_error": "We have no test on magnets or on bands as narrow as its electrons' and holes', whose masses depend strongly on the functional, and whose real carriers often hop as small polarons."}}, "run_times": {"this_property": ["r²SCAN single point with band energies, 4 runs (16 atoms, 192 k-points, spin-polarised): from 14 s (bands at 122 k-points) to 72 s (bands at 320 k-points) on 16 vCPUs, summing to 2.5 min.", "BoltzTraP2, band interpolation and Boltzmann transport (16 atoms, 6 bands, 300 irreducible k-points): 4 s on 4 vCPUs (Intel Xeon).", "Together these used 41 vCPU-minutes."]}}